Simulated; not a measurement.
{"step": "SiI3N(C(CH3)(NCH3))(CH3)* → Me-amd* + SiI3*", "abbreviations": {"Me-amd": "N,N'-dimethylacetamidinate, C4H9N2"}, "face": "CoSi₂(110)", "about": "Part of a network of reactions for the thermal atomic layer deposition of CoSi2 on itself. The slab was cut from the crystal at rev-vdW-DF2's lattice (a = 5.349 Å), and is 7.6 Å thick, with its lowest 60% of atoms held and Co and Si outermost. In rev-vdW-DF2 its surface energy is 16% above that of the lowest face that was tried, (111), at chemical potentials midway between those of the film's equilibria with its two neighbouring solids. In rev-vdW-DF2's tests of this slab with Cl, CO and an adatom, a finer k-mesh than the energies' moved an energy of adsorption by up to 0.03 eV (1.8%), a wider cell (where the site was the same) by 0.02 eV (1.3%), and more held layers by 0.03 eV (1.8%), where the percentages are of those energies' mean size.", "method": "Plane-wave PAW DFT in our DFT code. rev-vdW-DF2 made the structures and vibrations, from starts that learned potentials proposed, and r²SCAN+rVV10, optB88-vdW and RPBE are single points on those structures. optB88-vdW is close kin to rev-vdW-DF2, so their agreement shows little, and RPBE has no dispersion, so it binds large fragments too weakly. A star marks what is adsorbed. Each fragment is alone in its cell on a clean face, where a film that grows is crowded and rough. Energies are electronic, with no zero-point energy unless they say so. The slab is Co40Si80, with its lowest 72 atoms held, in a cell of 1.62 nm² by 27.5 Å, with a dipole correction. Its k-mesh is 2×2 shifted for structures and 2×2 shifted for energies, which are extrapolated from a Gaussian smearing of 0.2 eV. Each energy had a search for lower electronic states. rev-vdW-DF2's also tested for a magnet, and the other methods have spin only where it found one. Wavenumbers are with the slab held still, so by the reduced mass the stretch of a bond to one of its atoms is too low, by up to about half where that atom is much the lighter. Reactants and products are each at their lowest found, and apart, from runs that aren't among those timed here. For a metal complex that any cycle doses, a whole silane, H2, O2, O3 and N2O, that is only among the forms in which it lands from the gas. Free molecules and solids were relaxed in rev-vdW-DF2 too, in cells and meshes of their own, and each method has one cutoff for them and the slab. Atoms count as bonded within 1.22 times the sum of their covalent radii plus 0.1 Å, and hollows of different stacking aren't told apart.", "search": "The learned potential PET-MAD began 36 scans and 80 guesses with the bonds half made, and refined the lowest. Another learned potential climbed from 32 copies of the lowest tops. DFT tried 2 of the lowest paths, and a lower one may exist. Moves between sites and conformers are taken to be faster than the step. One calculator jumped between all these structures, which is the likely cause of any warning on its trajectory's energy.", "known_errors": ["Against 15 barriers of small molecules on Ru, Rh, Ir and NiAl, derived from measurements (three are those of functionals that match molecular beams, one of them RPBE), the mean absolute error was 0.41 eV (46% of the mean size) in rev-vdW-DF2, 0.50 (55%) in r²SCAN+rVV10, 0.35 (39%) in optB88-vdW and 0.16 (18%) in RPBE. On average rev-vdW-DF2 put the 7 from the gas 0.56 eV (77%) too low, the 5 splittings on the surface 0.29 eV (31%) too low and the 3 recombinations 0.28 eV (22%) too high. In rev-vdW-DF2, 29 differences between them of over 0.2 eV (0.87 on average) were 58% off, and 86% had the right sign. So rev-vdW-DF2 missed our pass mark (0.2 eV and 25%, with differences under 50% off and 85% right in sign). RPBE met it. Trends between faces are barely tested. No measured case had a halogen, a precursor or a large ligand, or was on Mo or a silicide.", "A random 162 steps were searched again on PET-MAD alone, about three times as hard and from another seed. In rev-vdW-DF2 its top was over 0.1 eV lower (about 14% of a typical barrier) in 24, and that much higher in 11. Only 10 of the lower ones were converged saddles that lead to the products, and those were at most 0.5 eV lower.", "As a test of the program alone, VASP made r²SCAN+rVV10 single points on the same structures for 1099 steps of smaller fragments without spin. Its barriers differed from our DFT code's by a mean 0.004 eV (0.6% of their mean size), and by at most 0.03."], "outcome": "The top is a saddle that was converged on DFT's forces, with a negative curvature along its mode. DFT relaxations from its two sides gave the structures before and after it. Those could stop at 0.05 eV/Å, so either may be a shelf and no true minimum. The saddle's mode hardly changes the reacting N–Si distance, so it's mainly another motion, such as a turn, a slide or an approach to the slab.", "top_above_the_reactants_eV": {"rev-vdW-DF2": 0.34, "r²SCAN+rVV10": 0.55, "optB88-vdW": 0.32, "RPBE": -0.04, "range": "0.59 eV, 189% of their mean size (0.23 eV without RPBE)"}, "top_above_the_free_molecule_eV": {"rev-vdW-DF2": -0.64, "r²SCAN+rVV10": -0.69, "optB88-vdW": -0.79, "RPBE": 1.29, "range": "2.08 eV, 244% of their mean size (0.15 eV without RPBE)", "signs": "differ, but only by RPBE's"}, "reaction_energy_eV": {"rev-vdW-DF2": -2.09, "r²SCAN+rVV10": -2.13, "optB88-vdW": -2.01, "RPBE": -2.48, "range": "0.47 eV, 22% of their mean size (0.12 eV without RPBE)", "signs": "agree"}, "rates": {"about": "By transition-state theory, at kT/h over the highest in free energy of the top and the two sides, with no tunnelling, diffusion or count of equivalent paths. Where two fragments meet, a constant is per site, and is to be multiplied by both coverages. The adsorbate's atoms vibrate harmonically on a rigid slab, with imaginary modes and those under 50 cm⁻¹ raised to that, which understates the entropy of what is loosely bound.", "°C": [200, 300, 400], "forward": {"rev-vdW-DF2_zero_point_change_to_the_top_eV": 0.03, "rev-vdW-DF2_prefactor_over_the_top_at_300_°C_per_s": "2.0e+13", "log10_rate_constant_per_s": {"rev-vdW-DF2": [9.3, 10.0, 10.5], "r²SCAN+rVV10": [7.2, 8.3, 9.0], "optB88-vdW": [9.6, 10.3, 10.7], "RPBE": [13.0, 13.1, 13.1], "range": [5.8, 4.8, 4.1], "range_without_RPBE": [2.4, 2.0, 1.7]}}, "backward": {"rev-vdW-DF2_zero_point_change_to_the_top_eV": -0.01, "rev-vdW-DF2_prefactor_over_the_top_at_300_°C_per_s": "7.4e+11", "log10_rate_constant_per_s": {"rev-vdW-DF2": [-14.0, -9.5, -6.3], "r²SCAN+rVV10": [-16.6, -11.6, -8.1], "optB88-vdW": [-12.9, -8.6, -5.5], "RPBE": [-14.5, -9.9, -6.6], "range": [3.7, 3.0, 2.6], "range_without_RPBE": [3.7, 3.0, 2.6]}}, "from_the_gas": {"about": "Of an ideal gas that is trapped at every collision, and then either leaves or takes this step, on 15 sites a nm².", "collisions_per_site_and_s_at_10_Pa": [3600.0, 3300.0, 3000.0], "log10_chance_per_collision": {"rev-vdW-DF2": [-1.6, -2.6, -3.3], "r²SCAN+rVV10": [-1.1, -2.2, -3.0], "optB88-vdW": [-0.3, -1.4, -2.2], "RPBE": [-22.6, -20.0, -18.1], "range": [22.3, 18.6, 15.9], "range_without_RPBE": [1.3, 1.2, 1.1]}}}, "in_rev-vdW-DF2": {"apart": {"SiI3N(C(CH3)(NCH3))(CH3)*": "N to 1 Si; C to 1 Si; I to 1 Co", "Me-amd*": "N to 1 Co; N to 1 Si", "SiI3*": "I to 1 Co; Si to 1 Co and 1 Si; I to 1 Si"}, "along_the_path": {"before": {"eV_against_the_top_on_the_structures_mesh": -0.31, "parting_N11–Si16_Å": 1.75, "bonded": "N to 1 Co; I to 1 Co"}, "top": {"eV_against_the_top_on_the_structures_mesh": 0.0, "parting_N11–Si16_Å": 1.76, "bonded": "N to 1 Co; I to 1 Co"}, "after": {"eV_against_the_top_on_the_structures_mesh": -2.59, "parting_N11–Si16_Å": 3.12, "bonded": "N to 1 Co; N to 1 Si; Si to 1 Co and 3 Si; I to 1 Co and 1 Si (×2)"}}, "at_the_top": {"bonds_to_the_slab_Å": {"N5–Co(s)": [2.04], "I19–Co(s)": [2.54]}, "own_bonds_Å": {"C1–N5": 1.48, "N5–C6": 1.3, "C6–C7": 1.51, "C6–N11": 1.42, "N11–C12": 1.48, "N11–Si16": 1.76, "Si16–I17": 2.55, "Si16–I18": 2.56, "Si16–I19": 2.67}, "bader_charge_e": -0.11, "bader_charges_e": {"C1": 0.29, "N5": -1.1, "C6": 0.97, "C7": 0.01, "N11": -1.42, "C12": 0.29, "Si16": 1.57, "I17": -0.43, "I18": -0.34, "I19": -0.2}, "work_function_eV": {"clean": 5.1, "with_it": 4.49}, "d_band_centre_of_the_bonded_atoms_when_clean_eV": -1.15, "largest_move_of_a_slab_atom_Å": 0.23, "wavenumbers_cm-1": "53i 20 27 39 42 50 60 69 87 112 117 118 139 153 167 180 188 221 251 285 301 356 380 409 495 511 577 682 827 960 986 1017 1054 1066 1088 1096 1135 1241 1344 1373 1400 1412 1418 1422 1436 1444 1448 1553 2912 2922 2941 2983 2987 2995 3027 3057 3061", "structure_Å": "C1 0.00 0.00 2.61; H2 -0.44 -0.83 3.19; H3 0.78 0.48 3.21; H4 0.47 -0.41 1.72; N5 -1.06 0.96 2.23; C6 -1.57 1.61 3.23; C7 -1.06 1.47 4.64; H8 -1.08 0.42 4.95; H9 -0.01 1.81 4.72; H10 -1.67 2.05 5.33; N11 -2.64 2.51 3.02; C12 -2.30 3.89 3.45; H13 -3.02 4.59 3.02; H14 -1.31 4.14 3.05; H15 -2.30 4.01 4.55; Si16 -4.28 1.94 3.34; I17 -4.77 2.23 5.82; I18 -4.21 -0.62 3.25; I19 -5.85 3.98 2.65; Co(s) -1.43 1.13 0.23; Co(s) -5.82 4.23 0.12"}}, "notes": ["SiI3N(C(CH3)(NCH3))(CH3)* is taken as it lands from the gas, with no full bond from its Si to the slab. A form with one may be much lower, and may be the one in which it lands on another face.", "Whatever has over nine atoms other than H is in a wider cell than the rest. Each energy is taken against its own cell's clean slab.", "Past the top further bonds part, to give Me-amd* + SiI* + 2 I*, so the path doesn't end at the equation's products, and any backward rate follows only from detailed balance.", "In RPBE the reactant lies above the free molecule at this structure, so that method's rates here mean little.", "In RPBE the top lies below the reactants or the products, so the barrier is only the rise to the higher of those."], "run_times": ["a search for a fragment's poses with the learned potential PET-MAD (139 atoms): 1,509 s on 16 vCPUs (Intel Xeon).", "a search for a step's saddles with the learned potential PET-MAD (139 atoms): 7,403 s on 16 vCPUs (AMD EPYC).", "rev-vdW-DF2 search for a saddle and its ends in our DFT code, with the learned potential PET-MAD choosing the steps (139 atoms): 17,941 s on 16 vCPUs (Intel Xeon).", "rev-vdW-DF2 relaxation of a slab in our DFT code (120 atoms): 55 s on 16 vCPUs (AMD EPYC).", "rev-vdW-DF2 single point on a slab in our DFT code, with a search for lower electronic states, 3 runs (120 to 139 atoms): 70 to 484 s each on 16 vCPUs (AMD EPYC, Intel Xeon).", "r²SCAN+rVV10 single point on a slab in our DFT code, with a search for lower electronic states, 2 runs (120 to 139 atoms): 239 to 305 s each on 16 vCPUs (AMD EPYC).", "optB88-vdW single point on a slab in our DFT code, with a search for lower electronic states, 2 runs (120 to 139 atoms): 33 to 58 s each on 16 vCPUs (AMD EPYC).", "RPBE single point on a slab in our DFT code, with a search for lower electronic states, 2 runs (120 to 139 atoms): 42 to 49 s each on 16 vCPUs (AMD EPYC).", "searches for saddles and their ends with a learned potential, and not DFT (139 atoms): 35 s on one shared H100.", "rev-vdW-DF2 force constants of an adsorbate by finite differences in our DFT code, 4 runs (139 atoms): 659 to 1,387 s each on 16 vCPUs (AMD EPYC, Intel Xeon)."]}